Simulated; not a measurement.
{"formula": "Fe3N", "space_group": "C222_1", "property": "magnetic ground state among collinear orders", "method": {"name": "r²SCAN", "program": "dft", "known_error": "On metals of V to Ni other than oxides and halides in our tests, it told rightly whether a magnet has a net moment or is an antiferromagnet in 82 of 96, made strong magnets' net moments 14% too large on average, and gave moments to 13 of 22 that have no magnetic order."}, "notes": ["The moments are spins alone, and a site's is that within a sphere whose radius is about 0.4 of its atom's shortest bond.", "A label such as Fe1 counts that element's sites, in the structure's order.", "r²SCAN can give a metal moments that are too large, or that the real one lacks, and can choose the wrong order."], "caution": "Some of these results are doubtful; see the notes after them.", "values": {"magnetic_order": "antiferromagnetic", "kind_of_order_is_decided_in_this_method": true, "net_moment_μB_per_formula_unit": 0.0, "site_moments_μB": {"Fe1": [2.55, -2.55], "Fe2": [2.55, -2.55]}, "list_of_orders": [{"order": "the ground state's order (spins opposed in none of the other Fe–Fe pairs at 2.62 Å, 2/3 of the Fe–Fe pairs at 2.72 Å and 2/3 of the bridged Fe–Fe pairs at 3.83 Å)", "energy_meV_per_magnetic_atom": -1.8}, {"order": "parallel spins", "energy_meV_per_magnetic_atom": 0}, {"order": "spins opposed in 1/3 of the other Fe–Fe pairs at 2.62 Å, 1/3 of the Fe–Fe pairs at 2.72 Å and 1/3 of the bridged Fe–Fe pairs at 3.83 Å", "energy_meV_per_magnetic_atom": 79}, {"order": "spins opposed in half of the other Fe–Fe pairs at 2.62 Å, 1/3 of the Fe–Fe pairs at 2.72 Å and all of the bridged Fe–Fe pairs at 3.83 Å", "energy_meV_per_magnetic_atom": 150}]}, "measured": ["The measured magnetic order is ferromagnetic (quoted by Navarro-Quezada et al., arXiv:1001.5418, 2010).", "The measured net moment is 6 μB per formula unit (quoted by Schwarz et al., Materials, 2019).", "A real order can be non-collinear, or repeat over a longer distance than any of the few arrangements that are calculated.", "A measured moment includes the orbital part, which a calculation without spin–orbit coupling leaves out.", "Measured on Fe3N (P6322): saturation moment per atom 1.51 μB (average per Fe atom).", "Measured on Fe3N (ε, P6322): saturation moment per atom 1.5 μB."], "structure": {"cell": {"a": 4.787, "b": 8.03, "c": 4.36}, "sites": [["Fe", "4a", 0.159, 0, 0], ["Fe", "8c", 0.1556, 0.3469, 0.0134], ["N", "4b", 0, 0.8215, 0.25]], "relaxed_in": "r²SCAN", "starting_structure": "a measured one from the Crystallography Open Database"}, "ground_state": {"method": "r²SCAN", "program": "dft", "energy_above_hull_meV_per_atom": 76}, "notes_on_the_results": {"notes": ["By their coarse meshes of k-points, the list's energies can be several meV off.", "The crystal's relaxation began in space group P6_322 with 8 atoms in the primitive cell, and didn't keep that symmetry.", "Spins are parallel out to 2.74 Å, and opposed in all of the Fe1–Fe2 pairs at 2.79 Å and in all of the Fe2–Fe2 pairs at 2.83 Å. The spins form (010) layers 1.2 to 1.6 Å apart, three up and three down. In the usual hexagonal axes of the undistorted crystal, they are (100) layers. The pairs that N bridges at over 140° are Fe–N–Fe at 3.88 Å (168 to 177°), 2/3 opposed.", "This is the lowest state found from 19 collinear starts. The list's distances and energies, per Fe, are from rougher runs with fewer k-points, on the structure relaxed from parallel spins. With the two compared states relaxed and with the full k-points, this state lies 28 meV per Fe below parallel spins. The list leaves out further states, from +96 up.", "This order ends lower than in the list, after a relaxation that strains the crystal by up to 2.3% and shifts atoms by up to 0.10 Å."]}}